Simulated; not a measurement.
{"formula": "Mn3CrO8", "space_group": "P6_3mc", "property": "lattice thermal conductivity", "of": {"temperature_K": 600}, "method": {"name": "the phonons' Boltzmann equation with three-phonon, four-phonon and isotope scattering but none by spins, and wave-like tunnelling between branches, on forces from r²SCAN+U", "program": "The DFT code, phono3py 4.13 and FourPhonon 1.3, with our own scripts for the force constants", "known_error": "In our test of r²SCAN near 300 K on 44 crystals that are bonded in three dimensions, it lay typically 13% above single crystals' measured values and 50% above polycrystals', and one in ten was off by a factor of 2. None of those was a metal or a magnet, or held hydrogen."}, "notes": ["The crystal is taken as perfectly ordered, and any mixing of its elements on one kind of site, as in a solid solution, would usually lower the conductivity, and greatly if their masses differ widely.", "The conductivity is a mean over directions, for the perfect lattice as it is at 0 K, whether or not that survives to this temperature.", "The force constants were fitted to the forces in 58 randomly displaced supercells, with Born charges found by perturbation theory with PBEsol+U, on the crystal as relaxed in that, with a U of 2.8 eV on Cr and 3.9 eV on Mn.", "The forces are those of the ferromagnetic state that was calculated, at 0 K. Heat that the spins carry is left out, and so is their scattering of phonons. That scattering would lower the lattice's part, above all where the spins are disordered. In our test at 300 K, MnF₂, MnO and MnTe, and NiO and Fe₂O₃ with a U, came out at 0.7 to 1.4 times their measured conductivities, but Cr₂O₃ at 3.4 times.", "The strongest bonds set the cubic forces' share, which says little of a loosely held atom.", "The carriers' medians are weighted by the heat that each mode carries, and that of the free path needn't be the product of the other two. These medians follow whichever modes still carry the heat, so more scattering can raise them.", "Branches are counted from the lowest at each wavevector.", "The phonons' mesh has 245 wavevectors, and a listed mode's share of the heat is that of all its equivalent wavevectors together. The modes nearest Γ also stand for the longer waves that the mesh misses, so their shares, and those of the lowest frequencies, depend on the mesh.", "Tunnelling between branches is in the conductivity, and is left out of the shares of the heat and of the medians.", "An element's sites are numbered in the order in which the structure lists them.", "The heat capacity and the diffusivity too are the vibrations' alone.", "Wavevectors q are in the reciprocal axes of the conventional cell.", "The remaining notes are on the crystal's structure and ground state.", "In our tests on oxides, the gap in r²SCAN with a U missed measured ones by 0.5 eV on average, and was about as often too wide as too narrow.", "r²SCAN+U can choose the wrong magnetic order, or give one to a crystal that really has none."], "values": {"conductivity_W_per_m_K": 9.2, "conductivity_by_axis_W_per_m_K": {"a": 9.6, "b": 9.6, "c": 8.4}, "isotopically_pure_conductivity_W_per_m_K": 9.2, "conductivity_in_100_nm_grains_W_per_m_K": 6.3, "conductivity_by_axis_within_one_100_nm_grain_W_per_m_K": {"a": 6.7, "b": 6.7, "c": 5.5}, "frequency_below_which_heat_is_carried_in_100_nm_grains_cm-1": {"50%": 103, "90%": 254}, "percent_of_heat_by_the_lowest_three_branches_in_100_nm_grains": 63, "lattice_thermal_diffusivity_mm2_per_s": 2.5, "isochoric_heat_capacity_MJ_per_m3_K": 3.7, "heat_carriers": {"median_free_path_nm": 34, "median_speed_km_per_s": 4.0, "median_lifetime_ps": 8.4, "percent_of_heat_capacity_that_carries_half_the_heat": 0.75}, "frequency_below_which_heat_is_carried_cm-1": {"50%": 89, "90%": 197}, "percent_of_heat_by_frequency_cm-1": {"0 to 50": 11, "50 to 100": 49, "100 to 150": 21, "150 to 200": 8, "200 to 250": 3, "250 to 300": 2, "over 300": 5}, "percent_of_heat_by_branch": {"1": 25, "2": 23, "3": 25, "4": 6, "5": 9, "6": 2, "7 to 72": 11}, "modes_that_carry_the_most_heat": [{"branch": 3, "at": "q = (1/7, 0, 0)", "equivalent_wavevectors": 6, "frequency_cm-1": 77, "speed_km_per_s": 7.8, "lifetime_ps": 16, "percent_of_heat": 8.8}, {"branch": 3, "at": "q = (1/7, 0, 1/5)", "equivalent_wavevectors": 12, "frequency_cm-1": 90, "speed_km_per_s": 7.1, "lifetime_ps": 8.6, "percent_of_heat": 6.6}, {"branch": 1, "at": "q = (1/7, 0, 1/5)", "equivalent_wavevectors": 12, "frequency_cm-1": 50, "speed_km_per_s": 4.0, "lifetime_ps": 26, "percent_of_heat": 6.3}, {"branch": 2, "at": "q = (1/7, 0, 0)", "equivalent_wavevectors": 6, "frequency_cm-1": 45, "speed_km_per_s": 4.5, "lifetime_ps": 24, "percent_of_heat": 4.5}, {"branch": 2, "at": "q = (1/7, 0, 1/5)", "equivalent_wavevectors": 12, "frequency_cm-1": 53, "speed_km_per_s": 4.3, "lifetime_ps": 15, "percent_of_heat": 4.1}, {"branch": 1, "at": "q = (1/7, 0, 0)", "equivalent_wavevectors": 6, "frequency_cm-1": 35, "speed_km_per_s": 3.8, "lifetime_ps": 28, "percent_of_heat": 3.7}, {"branch": 3, "at": "q = (0, 0, 1/5)", "equivalent_wavevectors": 2, "frequency_cm-1": 52, "speed_km_per_s": 6.8, "lifetime_ps": 28, "percent_of_heat": 3.3}, {"branch": 2, "at": "q = (1/7, 0, 2/5)", "equivalent_wavevectors": 12, "frequency_cm-1": 75, "speed_km_per_s": 4.0, "lifetime_ps": 13, "percent_of_heat": 2.5}], "heat_capacity_weighted_anharmonic_linewidth_percent_of_frequency": 1.6, "cubic_forces_at_classical_thermal_displacements_percent_of_harmonic": 18, "four_phonon_percent_of_heat_carrying_phonons_scattering": 4, "tunnelling_percent_of_conductivity": 7}, "structure": {"cell": {"a": 5.674, "c": 8.724}, "sites": [["Mn", "6c", 0.168, 0.832, 0], ["Cr", "2b", "1/3", "2/3", 0.2797], ["O", "2a", 0, 0, 0.1059], ["O", "2b", "1/3", "2/3", 0.8894], ["O", "6c", 0.168, 0.832, 0.3889], ["O", "6c", 0.479, 0.521, 0.1268]], "relaxed_in": "r²SCAN+U (U = 1.7 eV on Mn and 1 eV on Cr)", "starting_structure": "a calculated one from the Materials Project"}, "ground_state": {"method": "r²SCAN+U", "program": "dft", "energy_above_hull_meV_per_atom": 63, "magnetic_order": "ferromagnetic"}, "notes_on_the_results": {"notes": ["The conductivity would be 4% higher without four-phonon scattering, and unchanged in the relaxation-time approximation.", "Our own correction for the longest sound waves, which phono3py's mesh samples poorly, gives 16% of the conductivity.", "The grains' walls are taken to scatter every phonon. The conductivity in grains includes 0.61 W/(m K) of tunnelling, which was calculated again with the walls' scattering added to the modes' widths. The values by axis within one grain include tunnelling.", "Tunnelling isn't calculated again for the mean values without four-phonon scattering and with one isotope of each element, but is held at 0.61 W/(m K).", "By the fitted force constants, the lowest optical mode at Γ is 118 cm⁻¹, moving the atoms mostly perpendicular to c, with 61% of its kinetic energy on Mn and 33% on O (12% on O3); and the lowest mode of the waves that double the cell, at A, is 71 cm⁻¹, moving the atoms mostly perpendicular to c, with 51% of its kinetic energy on Mn, 35% on O (13% on O3 and 12% on O4) and 14% on Cr. A mode can be low because its atoms are heavy, so these shares needn't show which atom is held most loosely.", "A separate calculation of its harmonic spectrum, by frozen waves, found no imaginary mode at its own wavevectors."]}, "run_times": {"this_property": ["Drawing of randomly displaced supercells: 2 s on 4 vCPUs (AMD EPYC).", "r²SCAN+U single point, 62 runs (spin-polarised): from 30 s (72 atoms, 2×2×2 k-mesh) to 4.6 min (120 atoms, 12 k-points) on 16 vCPUs, summing to 1.9 h.", "PBEsol+U single point, 16 runs (24 atoms, spin-polarised): from 17 s (48 k-points, light settings) to 2.5 min (288 k-points) on 4 vCPUs (Intel Xeon), summing to 14 min.", "PBEsol+U search for the lowest filling of the orbitals, 2 runs (24 atoms, 18 k-points, spin-polarised, light settings): 39 s to 3.4 min each on 4 vCPUs (Intel Xeon).", "PBEsol+U relaxation (24 atoms, 100 k-points, spin-polarised, 5 steps): 49 s on 16 vCPUs (Intel Xeon).", "PBEsol+U single point with band energies, 2 runs (24 atoms, 245 k-points, spin-polarised): 26 s (bands at 67 k-points) and 59 s (bands at 41 k-points) on 16 vCPUs (Intel Xeon).", "PBEsol+U DFPT permittivity and Born charges with their ground state (24 atoms, 245 k-points, further k-points of its own for the field's response, spin-polarised): 3.4 min on 16 vCPUs (Intel Xeon).", "phono3py and FourPhonon, phonon Boltzmann transport with three-phonon scattering and randomly sampled four-phonon processes, after a fit of force constants to given forces (24 atoms, 245 three-phonon q-points): 3.5 min on 16 vCPUs (AMD EPYC).", "Together these used 34 vCPU-hours."]}}